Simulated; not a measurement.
{"formula": "KGeO(PO4)", "space_group": "Pna2_1", "property": "point defect", "of": {"defect": "Cl on O's site", "site": ["O", "4a", 0.2298, 0.5465, 0.6881]}, "method": {"name": "HSE06 supercell at one k-point, with the atoms held where r²SCAN left them after a search in PBEsol, and corrected for its size", "program": "VASP 6.6.1, with our DFT code for the band gap and the permittivities, and pydefect 0.10.1 for the correction"}, "notes": ["Only the nearest neighbours are listed, so longer bonds may be left out.", "The remaining notes are on the crystal's structure and ground state.", "The gap in r²SCAN is typically 20 to 30% too narrow, by our tests."], "caution": "Some of these results are doubtful; see the notes after them.", "structure": {"cell": {"a": 12.619, "b": 6.305, "c": 10.069}, "sites": [["K", "4a", 0.1087, 0.1889, 0], ["K", "4a", 0.1192, 0.779, 0.253], ["Ge", "4a", 0.1294, 0.498, 0.5641], ["Ge", "4a", 0.2489, 0.754, 0.8131], ["P", "4a", 0.0024, 0.6668, 0.8144], ["P", "4a", 0.1799, 0.0037, 0.5623], ["O", "4a", 0.0141, 0.4831, 0.4336], ["O", "4a", 0.0172, 0.5262, 0.6899], ["O", "4a", 0.0986, 0.812, 0.837], ["O", "4a", 0.0957, 0.1933, 0.2912], ["O", "4a", 0.1098, 0.1961, 0.5934], ["O", "4a", 0.109, 0.8115, 0.5323], ["O", "4a", 0.2235, 0.4668, 0.4302], ["O", "4a", 0.2298, 0.5465, 0.6881], ["O", "4a", 0.243, 0.46, 0.1773], ["O", "4a", 0.2456, 0.5413, 0.9432]], "relaxed_in": "r²SCAN", "starting_structure": "a measured one from the Crystallography Open Database"}, "values": {"host_band_gap_eV": 5.64, "stable_charges": null, "transition_levels": [{"charges": "+1/-1", "above_valence_band_eV": null, "below_conduction_band_eV": null}]}, "ground_state": {"method": "r²SCAN", "program": "our DFT code", "energy_above_hull_meV_per_atom": 0, "magnetic_order": "none"}, "notes_on_the_results": {"notes": ["Charges from +1 to −1 were calculated, in a supercell of 128 atoms whose images lie 11.9 Å apart. There, at one mean-value k-point, away from Γ, VASP relaxed 13 defect structures with PBEsol, and then, with r²SCAN, the best at each charge that the defect held. A relaxation stops, often at its first step in the second functional, once it is predicted to gain under 4 meV more in the first or 8 meV in the second, and that gain is counted. One that runs out of steps may have up to 50 meV left. The size correction (after Kumagai and Oba) uses a static permittivity of 7.8 to 8.9 by axis. Of three sites it is on the one that is lowest at a charge of +1, by 1.14 and 1.58 eV in PBEsol. Its other charges were started only there, and on another site its levels may differ. Of the ten sites that O has, only three were calculated.", "VASP then ran HSE06 on three of the defect's structures and on the perfect cell, with the atoms held. Those are the states that were stable in r²SCAN or might become so, and the hybrid hasn't tested any other charge. The valence-band top is the perfect cell's highest level, moved by r²SCAN's step from its k-point to the true top, and the gap of 5.6 eV is HSE06's by our DFT code.", "The study in r²SCAN has these doubts. At a charge of −1, but for the move of the conduction-band bottom to HSE06's, electrons are bound hardly more deeply than in the perfect crystal, if at all, and may lie on the host. So that charge isn't counted. Whether a charge more negative than +1 is stable isn't known, since that turns on an energy that this method can't give. The hybrid ran only on its structures, so a level beside a charge of −1 isn't settled here either.", "As the Fermi level rises through the gap, the defect's charge seems to go from +1 to −1. (+1/−1) isn't settled, and came out 4.56 eV above the valence-band top and 1.08 eV below the conduction-band bottom. It takes more than one electron at once, but there the charge 0 lies 0.09 eV higher, so near that a negative U isn't shown.", "Counting from the valence-band top, the study from r²SCAN's energies, in the same gap, has (+1/−1) at 4.57 eV. Not all of that study's levels are settled.", "At a charge of +1, it has 2 Ge at 2.31 to 2.40 Å, 2 O at 2.73 to 2.77 Å and 1 K at 2.85 Å, where O had 2 Ge at 1.80 to 1.83 Å, 2 O at 2.58 to 2.60 Å and 1 K at 2.63 Å, and lies 0.6 Å off the site, and one K atom has moved 0.9 Å away from the defect's site. At a charge of −1, it has 2 Ge at 2.25 to 2.83 Å, 2 K at 2.81 to 3.14 Å and 1 P at 3.11 Å, where O had 2 Ge at 1.80 to 1.83 Å and 2 K at 2.63 to 2.92 Å, and lies 1.1 Å off the site, and one K atom has moved 1.2 Å away from the defect's site.", "HSE06 often makes so wide a gap too narrow, by a few tenths of an eV or, in the widest, by over 2 eV, so levels may lie further from one edge or both than is given, and one just inside the true gap may be missed."], "on_the_method": {"known_error": "Twenty donors' levels were 0.13 eV from measured ones on average, but the eight deeper than 0.1 eV were 0.3 off and the worst 1.2."}}, "run_times": {"this_property": ["Our DFT code, r²SCAN single point (64 atoms, 12 k-points): 59 s on 4 vCPUs (Intel Xeon).", "Our DFT code, HSE06 single point (64 atoms, 12 k-points): 2.4 min on 32 vCPUs (AMD EPYC).", "Our DFT code, r²SCAN single point with band energies (64 atoms, 45 k-points, bands at 4 k-points): 45 s on 16 vCPUs (Intel Xeon).", "Our DFT code, r²SCAN DFPT Γ-point phonons, permittivity and Born charges with their ground state (64 atoms, 12 k-points, further k-points of its own for the field's response): 5.9 min on 16 vCPUs (Intel Xeon).", "pydefect, finite-size charge corrections, 14 runs: 2 to 3 s each on 4 vCPUs, summing to 34 s.", "Its runs, timed or not, include those on the perfect crystal, and the semilocal search for the defect's structures."]}}